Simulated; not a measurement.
{"formula": "La2GaGe3", "space_group": "Fmmm", "property": "relaxed structure and formation energy", "method": {"name": "r²SCAN", "program": "dft", "known_error": "On alloys and other crystals with few anions or none in our tests, it missed measured formation enthalpies by 0.05 eV per atom and volumes by 1.5% on average. Its competing phases and elements may have used any of our builds. Put on one zero, their energies agreed within 0.13 meV per atom in nine of ten, but about one magnetic run in fifty ended in another state."}, "notes": ["A learned potential took the relaxation's first steps, and DFT finished it. No distortion of lower symmetry was looked for, except any that an order of spins or orbitals brings, so the crystal may be unstable against one.", "The hull is built from a list of measured and predicted phases of these elements, in the same method. Most of those were relaxed by a learned potential and then loosely by DFT, which in a few left the potential's cell as it was.", "The states at the Fermi level are averaged over about 0.1 eV.", "A label such as La1 counts that element's sites, in the structure's order.", "The formation energy is relative to double hcp La, α-Ga and diamond Ge."], "values": {"formation_energy_eV_per_atom": -0.755, "energy_above_hull_meV_per_atom": 56, "cohesive_energy_eV_per_atom": 4.48, "band_gap_eV": 0.0, "states_at_fermi_level_per_eV_per_atom": 0.45, "unenhanced_sommerfeld_coefficient_mJ_per_K2_per_mol_of_atoms": 1.05, "density_g_per_cm3": 6.56, "volume_Å3_per_atom": 23.84, "magnetic_order": "none", "dimensions_of_bonding": 3, "is_polar": false, "nearest_neighbours_Å": {"Ga–Ge": 2.46, "La–Ge": 3.24}, "neighbours": {"La1": "8 Ge (4 at 3.24 and 4 at 3.39 Å) and 4 Ga at 3.30 Å", "La2": "10 Ge (4 at 3.27, 4 at 3.32 and 2 at 3.48 Å) and 2 Ga at 3.41 Å", "Ga": "3 Ge (2 at 2.46 and 1 at 2.50 Å) and 6 La (4 at 3.30 and 2 at 3.41 Å)", "Ge1": "1 Ga at 2.50 Å, 2 Ge at 2.53 Å and 6 La (4 at 3.24 and 2 at 3.48 Å)", "Ge2": "1 Ga at 2.46 Å, 2 Ge at 2.53 and 2.64 Å and 6 La (2 at 3.27, 2 at 3.32 and 2 at 3.39 Å)"}, "lowest_mixture_of_other_formulas": [{"formula": "LaGaGe", "space_group": "P3m1", "share_of_atoms": 0.5, "formation_energy_eV_per_atom": -0.86, "structure_is_from": "Alexandria"}, {"formula": "La6Ge11", "space_group": "P2_1/c", "share_of_atoms": 0.472, "formation_energy_eV_per_atom": -0.808, "structure_is_from": "the Materials Project"}, {"formula": "Ge", "share_of_atoms": 0.028}], "energy_above_that_mixture_meV_per_atom": 56}, "structure": {"cell": {"a": 8.704, "b": 8.382, "c": 15.685}, "sites": [["La", "8f", 0.25, 0.25, 0.25], ["La", "8g", 0.2459, 0, 0], ["Ga", "8i", 0, 0, 0.3342], ["Ge", "8i", 0, 0, 0.1749], ["Ge", "16m", 0, 0.2503, 0.416]], "relaxed_in": "r²SCAN", "before_relaxation": {"source": "a calculated one from the Alexandria database", "space_group": "Fmmm", "cell": {"a": 8.572, "b": 8.952, "c": 15.008}, "sites": [["La", "8f", 0.25, 0.25, 0.25], ["La", "8g", 0.2455, 0, 0], ["Ga", "8i", 0, 0, 0.3335], ["Ge", "8i", 0, 0, 0.1663], ["Ge", "16m", 0, 0.2442, 0.415]]}}, "notes_on_the_results": {"notes": ["Another structure of this formula, one from Alexandria in space group Pmm2, is level with the crystal, and has nearly the same volume.", "No lower state came from starting with parallel or opposed spins."]}, "run_times": {"relaxation_and_ground_state": ["The learned potential PET-MAD, first guess at the structure, which DFT may not use (12 atoms): 10 s on 4 vCPUs (AMD EPYC).", "r²SCAN single point, 7 runs (12 atoms): from 20 s (144 k-points, light settings) to 47 s (128 k-points, spin-polarised, light settings) on 4 vCPUs (Intel Xeon), summing to 3.8 min.", "r²SCAN single point, 5 runs: from 8 s to 21 s (both of those: 24 atoms, 72 k-points, spin-polarised, light settings) on 16 vCPUs, summing to 74 s.", "r²SCAN relaxation (12 atoms, 147 k-points, 10 steps): 19 s on 16 vCPUs (Intel Xeon).", "r²SCAN single point with band energies (12 atoms, 189 k-points, bands at 137 k-points): 44 s on 16 vCPUs (Intel Xeon).", "Together these used 52 vCPU-minutes."]}}